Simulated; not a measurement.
{"formula": "Sr2HgI4", "space_group": "R-3m", "property": "orbital make-up of the electronic states", "method": {"name": "r²SCAN+rVV10, with Löwdin's projections of the states", "program": "our DFT code", "known_error": "In our tests on 61 crystals, our DFT code and VASP agreed within 0.05 eV on a centre and 1 point on a share nine times in ten, but another choice of orbitals often changes a share by 10 to 60% of itself, and typically moves a centre by 0.1 eV, or by 0.3 for an early metal's d and 0.7 for a metal's p."}, "notes": ["Our DFT code projects the states on free atoms' orbitals, made orthogonal by Löwdin's method, and our own script averages over energy, so counts and shares are approximate.", "A shell's centre is the mean energy of the middle 80% of its filled states, over all its element's atoms, and its marks are the means around their 10% and 90% points. Its count includes its share of the bonds, so a formally empty shell has one too.", "Energies are from the valence-band top, and states are counted down to −17 eV. A shell may have gaps between its marks, so its centre is a mean and needn't be a level. Weight in a distant band can pull a mark far out, and the centre too.", "The shares of the highest filled and the lowest empty state are means over any states that are degenerate with them. Those within 0.3 eV can differ, since a flatter band nearby can outweigh that state.", "The empty d shell of Sr is projected on for the shares, and not for the counts.", "The d shell of Sr is wide enough to take in part of the neighbours' states, so its weight in the filled states can be too high.", "These states are calculated without spin–orbit coupling, which would split Hg 5d and I 5p.", "The remaining notes are on the crystal's structure and ground state.", "The gap of a halide in r²SCAN+rVV10 is typically 25 to 35% too narrow, by our tests.", "With spin–orbit coupling a gap in r²SCAN+rVV10 is usually too narrow, so it needn't be nearer the real one than the gap without."], "caution": "Some of these results are doubtful; see the notes after them.", "values": {"filled_shells": {"Hg 5d": {"electrons_per_atom": 10.0, "centre_eV": -3.94, "lower_mark_eV": -4.0, "upper_mark_eV": -3.9}, "I 5p": {"electrons_per_atom": 5.7, "centre_eV": -1.73, "lower_mark_eV": -2.5, "upper_mark_eV": -1.1}}, "shares_within_0.3_eV_of_the_valence_band_top_percent": {"I 5p": 23, "Sr 4d": 3, "the rest": 74}, "shares_within_0.3_eV_of_the_conduction_band_bottom_percent": {"Sr 4d": 81, "I 5p": 6, "the rest": 13}, "shares_of_the_highest_filled_state_percent": {"I 5p": 54, "the rest": 46}, "shares_of_the_lowest_empty_state_percent": {"Sr 4d": 84, "I 5p": 5, "the rest": 11}}, "structure": {"cell": {"a": 4.718, "c": 49.062}, "sites": [["Sr", "6c", 0, 0, 0.4286], ["Hg", "3a", 0, 0, 0], ["I", "6c", 0, 0, 0.1324], ["I", "6c", 0, 0, 0.2752]], "relaxed_in": "r²SCAN+rVV10", "starting_structure": "a calculated one from the Alexandria database"}, "ground_state": {"method": "r²SCAN+rVV10", "program": "our DFT code", "energy_above_hull_meV_per_atom": 76, "magnetic_order": "none"}, "notes_on_the_results": {"notes": ["The rest of the states lies in shells that aren't named, such as most elements' outer s, or in no orbital, as between the atoms. At the valence-band top it is so large that the named shells are a poor description. Most metals' empty p shells aren't projected on, so their neighbours' counts and shares take in part of that weight."]}, "run_times": {"this_property": ["Our DFT code, r²SCAN+rVV10 single point with density of states, 2 runs (7 atoms, 6×6×6 k-mesh, 14×14×14 k-mesh for the density of states): 16 to 17 s each on 16 vCPUs (AMD EPYC).", "Of these, the runs added for the analysis of the shells (methods run: r²SCAN+rVV10) used 4.3 vCPU-minutes.", "Of these, the runs added for the analysis of the band edges (methods run: r²SCAN+rVV10) used 4.5 vCPU-minutes.", "A calculation may also rest on runs that weren't added for it."]}}